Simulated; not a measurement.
{"formula": "KScUSe5", "space_group": "Cmcm", "property": "electric field gradients and quadrupole couplings", "method": {"name": "r²SCAN+rVV10", "program": "dft", "known_error": "In our tests on 74 crystals, none a known magnet or with a U, 83 quadrupole couplings lay typically 10% from the measured ones, but small ones can be far off, and in four salts with nearly degenerate d orbitals Fe's Mössbauer splittings were mostly 1.6 to 3 times too large."}, "notes": ["The gradients are for atoms at rest. Vzz is the tensor's principal value of largest size. A coupling is the size of eQVzz/h, for the isotope's tabulated quadrupole moment Q (Stone, IAEA, INDC(NDS)-0833, 2021). A site's number counts its element's sites in the structure's order.", "Spin–orbit coupling is left out, which can move the gradients at and beside U. In our tests it moved some heavy elements' by next to nothing, and Bi's in Bi₂Se₃ by over half.", "The gradients are those of the magnetic state, whose order, uneven filling of the orbitals or slight distortion can give a site a gradient or an asymmetry that the structure's symmetry forbids. Where it makes a site's atoms differ, the largest is given. An NQR line leaves out the hyperfine field of that order, which would split it.", "The remaining notes are on the crystal's structure and ground state.", "A partly filled 5f shell has several states in r²SCAN, and a calculation can end in one that is up to 0.1 eV per atom above the lowest, with another gap and another ranking of the magnetic orders.", "The ground state's moments on uranium are the spins alone, without the orbital moments that spin–orbit coupling brings. The real moments on uranium, and their order, may be quite different, or they may vanish.", "r²SCAN puts the filled 5f levels of uranium too high and the empty ones too low, so the real gap may be much wider than r²SCAN's.", "r²SCAN+rVV10 can choose the wrong magnetic order, or give one to a crystal that really has none."], "caution": "The crystal's structure or ground state is in some doubt; see the notes after the results.", "structure": {"cell": {"a": 3.975, "b": 20.225, "c": 10.531}, "sites": [["K", "4c", 0, 0.1517, 0.25], ["Sc", "4a", 0, 0, 0], ["U", "4c", 0, 0.3727, 0.25], ["Se", "4c", 0, 0.9762, 0.25], ["Se", "8f", 0, 0.2165, 0.6373], ["Se", "8f", 0, 0.4091, 0.5209]], "relaxed_in": "r²SCAN+rVV10", "starting_structure": "a guess, made by putting other elements into another crystal's structure, and relaxing or resizing it with learned potentials"}, "values": {"sites": {"K": {"Vzz_1e21_V_per_m2": -0.73, "asymmetry": 0.03, "isotope": "39K", "quadrupole_coupling_size_MHz": 1.06, "highest_NQR_line_MHz": 0.529}, "Sc": {"Vzz_1e21_V_per_m2": 1.68, "asymmetry": 0.34, "Vzz_axis": "towards a neighbouring Se", "isotope": "45Sc", "quadrupole_coupling_size_MHz": 8.95, "highest_NQR_line_MHz": 1.9}, "U": {"Vzz_1e21_V_per_m2": null}, "Se1": {"Vzz_1e21_V_per_m2": -2.61, "asymmetry": 0.65}, "Se2": {"Vzz_1e21_V_per_m2": 52.1, "asymmetry": 0.02}, "Se3": {"Vzz_1e21_V_per_m2": -3.34, "asymmetry": 0.28}}}, "ground_state": {"method": "r²SCAN+rVV10", "program": "dft", "energy_above_hull_meV_per_atom": 0, "magnetic_order": "antiferromagnetic"}, "notes_on_the_results": {"notes": ["In 10²¹ V/m², Vzz comes out as −18.4 (asymmetry 0.20) at U. That isn't given as a value, since the f shell may be partly filled, and this calculation can't be relied on for which of its orbitals are filled.", "The remaining notes are on the crystal's structure and ground state.", "The ground state's band edges weren't searched for again with spin–orbit coupling, so its gap with that may be too wide."]}, "run_times": {"this_property": ["r²SCAN+rVV10 single point with electric field gradients, with its SCF unconverged (32 atoms, 80 k-points, spin-polarised): 33 min on 16 vCPUs (Intel Xeon).", "r²SCAN+rVV10 single point with electric field gradients (32 atoms, 80 k-points, spin-polarised): 33 min on 32 vCPUs (Intel Xeon).", "Together these used 26 vCPU-hours."]}}